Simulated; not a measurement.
{"formula": "Sr4CoO6", "space_group": "R-3c", "property": "surface energy and band edges", "of": {"face": "(1 1 -2 0)", "termination": "2 Sr, with 2 O at 0.18 Å beneath it as cut"}, "method": {"name": "r²SCAN+U (U = 2.3 eV on Co) on a slab", "program": "dft", "known_error": "Magnets with a gap are untested, and on ten faces of other crystals ionisation energies were on average 0.8 eV too low in r²SCAN and 0.4 eV off in HSE06, and up to 1.7 and 1.1 too low. No slab in those tests had a U."}, "notes": ["The slab was started in the crystal's magnetic order, and no other was tried at the face.", "The band edges are the crystal's own, and leave out the face's states in the gap.", "The moments are sizes, for each element's outermost atoms, however deep those lie. Each is within a sphere whose radius is about 0.4 of its atom's shortest bond, so a change in that bond at the face changes the value by that alone.", "The cut breaks 24.5 Sr–O (2.56 to 2.69 Å) bonds per nm², for the two new faces together.", "The slab is bare and stoichiometric. A learned potential (PET-OMat) chose its cut and starting positions, from which r²SCAN+U relaxed it, with its middle held. A reconstruction may have been missed.", "The remaining notes are on the crystal's structure and ground state.", "In our tests on oxides, the gap in r²SCAN with a U missed measured ones by 0.5 eV on average, and was about as often too wide as too narrow.", "r²SCAN+U can choose the wrong magnetic order, or give one to a crystal that really has none."], "caution": "Some of these results are doubtful; see the notes after them.", "structure": {"cell": {"a": 9.593, "c": 11.82}, "sites": [["Sr", "6a", 0, 0, 0.25], ["Sr", "18e", 0.3703, 0, 0.25], ["Co", "6b", 0, 0, 0], ["O", "36f", 0.0244, 0.1777, 0.4048]], "relaxed_in": "r²SCAN+U (U = 2.3 eV on Co)", "starting_structure": "a guess, made by putting other elements into another crystal's structure, and relaxing or resizing it with learned potentials", "slab": {"atoms": 110, "thickness_A": 24.0, "surface_cell": {"a": 6.79, "b": 9.63, "gamma": 89.6}}}, "values": {"surface_energy_J_per_m2": 0.93, "ionisation_energy_eV": 3.47, "electron_affinity_eV": 1.98, "gap_at_face_eV": 1.36, "empty_surface_states_below_conduction_bottom_eV": 0.14, "tensile_surface_stress_averaged_over_directions_N_per_m": 0.5, "outer_atoms_move_out_from_slab_middle_A": {"Sr": -0.23}, "moment_within_spheres_of_topmost_atoms_μB": {"Co": 1.15}, "their_moment_within_spheres_in_the_crystal_μB": {"Co": 1.18}}, "ground_state": {"method": "r²SCAN+U", "program": "dft", "energy_above_hull_meV_per_atom": 20, "magnetic_order": "ferromagnetic", "kind_of_order_is_decided_in_this_method": false}, "notes_on_the_results": {"notes": ["Those differ slightly, which adds to the error of any difference between the runs, and can by itself fail a check.", "A calculation of the band edges in HSE06 failed.", "In the slab's middle, the orbitals that have a U started from the crystal's own filling. Near its faces they went on from a thinner slab's, which had started from that too. The free atoms were slightly shaken. Some or all of the outer Co ions ended in another filling than the crystal's. The outer ions' other fillings weren't searched, and one may lie lower.", "The remaining notes are on the crystal's structure and ground state.", "The magnetic order is undecided, since the lowest states are too close to rank with confidence.", "The gap depends on the order: in r²SCAN+U and on the same k-points, another state, with opposed spins and no net moment, has a gap that is 0.12 eV wider."]}, "run_times": {"this_property": ["The learned potential PET-OMat, first guess at the structure, which DFT may not use (22 atoms): 10 s on 4 vCPUs (Intel Xeon).", "The learned potential PET-OMat, screening and relaxations of candidate slabs, 5 runs: from 49 s (at most 96 atoms, 1 face) to 7.2 min (at most 96 atoms, 10 faces) on 16 vCPUs (AMD EPYC), summing to 16 min.", "r²SCAN+U relaxation in a fixed cell, 11 runs (spin-polarised): from 53 s (22 atoms, 45 k-points, 5 steps) to 32 min (110 atoms, 12 k-points, cell with vacuum, 17 steps) on 16 vCPUs (Intel Xeon), summing to 83 min.", "r²SCAN+U single point, 18 runs (spin-polarised): from 13 s (22 atoms, 45 k-points) to 24 min (110 atoms, 9 k-points, cell with vacuum) on 16 vCPUs, summing to 82 min.", "r²SCAN+U single point (22 atoms, 36 k-points, spin-polarised): 51 s on 4 vCPUs (Intel Xeon).", "r²SCAN+U single point with band energies, 2 runs (110 atoms, bands at 17 k-points, spin-polarised, cell with vacuum): 12 min (15 k-points) and 15 min (9 k-points) on 16 vCPUs (Intel Xeon).", "r²SCAN+U single point with band energies (22 atoms, 3×3×3 k-mesh, bands at 1 k-point, spin-polarised): 29 s on 4 vCPUs (Intel Xeon).", "HSE06 single point with band energies (22 atoms, 3×3×3 k-mesh, bands at 2 k-points, spin-polarised): 89 s on 16 vCPUs (Intel Xeon).", "HSE06 single point, unfinished, 2 runs (66 atoms, spin-polarised, cell with vacuum): 10 h (6 k-points) and 20 h (4 k-points) on 16 vCPUs (Intel Xeon).", "r²SCAN+U relaxation in a fixed cell, with its SCF unconverged (66 atoms, 6 k-points, spin-polarised, cell with vacuum): 15 min on 16 vCPUs (Intel Xeon).", "r²SCAN+U relaxation in a fixed cell (66 atoms, 6 k-points, spin-polarised, cell with vacuum, 17 steps): 4.1 h on 32 vCPUs (Intel Xeon).", "r²SCAN+U single point, unfinished (110 atoms, 48 k-points, spin-polarised, cell with vacuum): 67 min on 32 vCPUs (Intel Xeon).", "HSE06 single point, with its SCF unconverged (66 atoms, 6 k-points, spin-polarised, cell with vacuum): 17 min on 16 vCPUs (Intel Xeon).", "Together these used 712 vCPU-hours.", "These runs were for 6 cuts of its faces together."]}}